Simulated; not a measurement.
{"formula": "SrZnAsF", "space_group": "P4/nmm", "property": "point defect", "of": {"defect": "Sr on Zn's site"}, "method": {"name": "r²SCAN supercell at one k-point, searched from several starting structures in PBEsol, corrected for its size, and set against HSE06's band edges", "program": "VASP 6.6.1, with our DFT code for the band edges and the permittivity, and pydefect 0.10.1 for the correction", "known_error": "This sort of defect wasn't checked systematically, but donors' levels deeper than 0.1 eV were 0.4 eV from measured ones on average, and anion vacancies' 0.6 eV; formation energies were 0.5 eV off for Schottky and Frenkel pairs, nearly all in halides, and a like calculation of neutral oxygen vacancies was 0.8 eV off."}, "notes": ["Charges from +2 to −2 were calculated, in a supercell of 64 atoms whose images lie 11.6 Å apart. There, at one mean-value k-point, away from Γ, VASP relaxed 13 defect structures with PBEsol, and then, with r²SCAN, the best at each charge that the defect held. A relaxation stops, often at its first step in the second functional, once it is predicted to gain under 4 meV more in the first or 8 meV in the second, and that gain is counted. One that runs out of steps may have up to 50 meV left. The size correction (after Kumagai and Oba) uses a static permittivity of 13.1 to 17.0 by axis.", "F₂ is taken as no richer than at 1000 K and 1 bar, and all else is at 0 K.", "An electron that might trap itself beside it wasn't sought. Only the nearest neighbours are listed, so longer bonds may be left out."], "values": {"host_band_gap_eV": 1.5, "stable_charges": [0], "transition_levels": [], "formation_energy_with_fermi_level_at_valence_band_top_eV": {"0": 2.26}, "formation_energy_with_fermi_level_in_mid_gap_eV": 2.26, "growth_for_these_energies": {"favours_the_defect": "most", "chemical_potentials_from_elements_at_0_K_eV": {"Sr": -1.66, "Zn": -0.11}, "in_equilibrium_with": ["solid SrF₂ from the Materials Project", "solid Sr₂ZnAs₂ (structure by analogy)"]}, "opposite_growth": {"chemical_potentials_from_elements_at_0_K_eV": {"Sr": -3.11, "Zn": 0.0}, "in_equilibrium_with": ["solid SrF₂ from the Materials Project", "solid Zn₃As₂ from the Materials Project"], "adds_to_formation_energy_eV": 1.56}}, "structure": {"origin_choice": 2, "cell": {"a": 4.099, "c": 9.124}, "sites": [["Sr", "2c", 0.25, 0.25, 0.3468], ["Zn", "2a", 0.75, 0.25, 0], ["As", "2c", 0.25, 0.25, 0.8318], ["F", "2b", 0.75, 0.25, 0.5]], "relaxed_in": "r²SCAN", "starting_structure": "a calculated one from the Materials Project"}, "ground_state": {"method": "r²SCAN", "program": "our DFT code", "energy_above_hull_meV_per_atom": 0, "magnetic_order": "none"}, "notes_on_the_results": {"notes": ["Aligned by the mean electrostatic potential, HSE06's valence-band top lies 0.22 eV below r²SCAN's, and its conduction-band bottom 0.21 eV above r²SCAN's, whose gap is 1.07 eV with the supercell's settings. Unless it is said below, a deep level stays put while those edges move, so its depth changes by that edge's shift.", "The defect is neutral at every Fermi level, with no level in the gap.", "At a charge of 0, it has 4 As at 2.79 to 2.83 Å and 4 Zn at 3.03 Å, where Zn had 4 As at 2.56 Å and 4 Zn at 2.90 Å.", "The remaining notes are on the crystal's structure and ground state.", "At its size, the gap in r²SCAN is typically 20 to 40% too narrow, by our tests, and can be under half the real one."]}, "run_times": {"this_property": ["Our DFT code, r²SCAN single point (8 atoms, 64 k-points): 6 s on 4 vCPUs (AMD EPYC).", "Our DFT code, HSE06 single point (8 atoms, 147 k-points): 24 s on 16 vCPUs (AMD EPYC).", "Our DFT code, r²SCAN single point with band energies (8 atoms, 128 k-points, bands at 4 k-points): 12 s on 4 vCPUs (Intel Xeon).", "Our DFT code, r²SCAN DFPT Γ-point phonons, permittivity and Born charges with their ground state (8 atoms, 144 k-points, 1,152-point k-mesh for the density and further k-points of its own for the field's response): 74 s on 16 vCPUs (AMD EPYC).", "pydefect, finite-size charge corrections, 11 runs: 2 s each on 4 vCPUs (Intel Xeon), summing to 22 s.", "Its runs, timed or not, include those on the perfect crystal, and any on an element, but not those behind its hull of competing phases."]}}